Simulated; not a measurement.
{"formula": "Y3MgPd4", "space_group": "P4/mmm", "property": "orbital make-up of the electronic states", "method": {"name": "r²SCAN, with Löwdin's projections of the states", "program": "our DFT code", "known_error": "In our tests on 61 crystals, our DFT code and VASP agreed within 0.05 eV on a centre and 1 point on a share nine times in ten, but another choice of orbitals often changes a share by 10 to 60% of itself, and typically moves a centre by 0.1 eV, or by 0.3 for an early metal's d and 0.7 for a metal's p."}, "notes": ["Our DFT code projects the states on free atoms' orbitals, made orthogonal by Löwdin's method, and our own script averages over energy, so counts and shares are approximate.", "A shell's centre is the mean energy of the middle 80% of its filled states, over all its element's atoms, and its marks are the means around their 10% and 90% points. Its count includes its share of the bonds, so a formally empty shell has one too.", "Energies are from the Fermi level, and states are counted down to −12 eV, or −17 for Y 4d. A shell may have gaps between its marks, so its centre is a mean and needn't be a level. Weight in a distant band can pull a mark far out, and the centre too.", "Densities of states are of both spins, and are converged to about 5%, except beside narrow peaks and in dips. Those at the Fermi level are averaged over about 0.1 eV, so beside a steep edge they take in its tail.", "The rest of the states lies in shells that aren't named, such as most elements' outer s, or in no orbital, as between the atoms. Most metals' empty p shells aren't projected on, so their neighbours' counts and shares take in part of that weight.", "The d shell of Y is wide enough to take in part of the neighbours' states, so its weight in the filled states and at the Fermi level can be too high."], "values": {"filled_shells": {"Y 4d": {"electrons_per_atom": 2.0, "centre_eV": -2.55, "lower_mark_eV": -4.3, "upper_mark_eV": -0.3}, "Pd 4d": {"electrons_per_atom": 9.4, "centre_eV": -3.36, "lower_mark_eV": -4.2, "upper_mark_eV": -2.4}}, "states_at_the_fermi_level_per_eV_per_atom": 0.48, "mean_states_per_eV_per_atom_in_ranges_from_the_fermi_level": {"−1.5 to 0 eV": 0.44, "−0.3 to 0 eV": 0.48, "0 to 0.3 eV": 0.5, "0 to 1.5 eV": 0.73}, "shares_at_the_fermi_level_percent": {"Y 4d": 52, "Pd 4d": 16, "the rest": 32}, "states_at_the_fermi_level_per_eV_per_atom_of_its_element": {"Y 4d": 0.66, "Pd 4d": 0.15}}, "structure": {"cell": {"a": 4.856, "c": 6.848}, "sites": [["Y", "1a", 0, 0, 0], ["Y", "1b", 0, 0, 0.5], ["Y", "1c", 0.5, 0.5, 0], ["Mg", "1d", 0.5, 0.5, 0.5], ["Pd", "4i", 0, 0.5, 0.2551]], "relaxed_in": "r²SCAN", "starting_structure": "a calculated one from the Alexandria database"}, "ground_state": {"method": "r²SCAN", "program": "our DFT code", "energy_above_hull_meV_per_atom": 44, "magnetic_order": "none"}, "notes_on_the_results": {"notes": ["Within 1.5 eV of the Fermi level the density of states, per eV and atom and averaged over about 0.1 eV, is highest (1.03) at +1.30 eV. Within 1.5 eV of the Fermi level it is lowest (0.32) at −0.85 eV."]}, "run_times": {"this_property": ["Our DFT code, r²SCAN single point with density of states (8 atoms, 320 k-points, 1,960-point k-mesh for the density of states): 12 s on 16 vCPUs (AMD EPYC)."]}}